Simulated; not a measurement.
{"subject": "3C-SiC with Sb on 1.56% of the Si sites (7.6×10²⁰ cm⁻³)", "series": ["Dopants on 1.56% of the Si sites of 3C-SiC (7.6×10²⁰ cm⁻³)", "Sb on Si in 3C-SiC"], "host": {"name": "3C-SiC", "space_group": "F-43m", "conventional_vectors_ang": {"a": [4.357, 0.0, 0.0], "b": [0.0, 0.0, 4.357], "c": [0.0, -4.357, 0.0]}, "about": "Its lattice was relaxed beforehand in our DFT code, with r²SCAN.", "conduction_edge_at": "X", "valence_edge_at": "Γ"}, "cell": {"about": "One neutral dopant in a periodic cell with the undoped lattice, so the dopants form an ordered array, all of them substitutional, with no pairs, clusters or compensating defects. It doesn't show whether so much can be dissolved, or how much of it would be active in a real sample. In particular, one neutral dopant can't form a negative DX centre by taking another's electron.", "formula": "Si63C64Sb", "nearest_dopants_apart_ang": 12.3, "vectors_ang": [[0.0, 8.713, 8.713], [8.713, 0.0, 8.713], [8.713, 8.713, 0.0]]}, "structure": {"method": "r²SCAN in VASP 6.6.1 (our patched build), on a k-mesh of 3×3×3, through Γ, with our own optimiser. PBEsol first relaxed 6 starts with no symmetry in a cell of 64 atoms: the dopant on its site, with its neighbours moved out or in, with a bond broken in either of two ways, and shaken. r²SCAN then relaxed the lowest few there, each with the symmetry that it nearly had, and the best once more with no symmetry and a bond stretched. The lowest, and up to three others that might be lower at this concentration, were then relaxed in this cell. A form with less symmetry is taken only if it's lower by about 0.03 eV. In r²SCAN, a dopant whose valence differs from the replaced atom's began with a moment, and unless one is given lost it, or was lower without it. A hybrid's own relaxation, which wasn't run, might trap a carrier that this leaves free.", "site": "Si site, beside 4 C", "point_group": "-43m", "keeps_the_site's_symmetry": true, "dopant's_move_ang": 0.0, "bonds_ang": ["C 2.060", "C 2.060", "C 2.060", "C 2.060"], "the_replaced_atom's_bonds_ang": ["C 1.887", "C 1.887", "C 1.887", "C 1.887"], "atoms_near_the_dopant_ang": ["Sb 0.000 0.000 0.000", "C 1.189 -1.189 -1.189", "C 1.189 1.189 1.189", "C -1.189 -1.189 1.189", "C -1.189 1.189 -1.189", "Si 2.219 2.219 -0.005", "Si -2.219 -2.219 -0.005", "Si 2.219 -0.005 2.219", "Si 0.005 -2.219 2.219", "Si -2.219 -0.005 -2.219", "Si 0.005 2.219 -2.219", "Si -0.005 2.219 2.219", "Si -2.219 0.005 2.219", "Si -2.219 2.219 0.005", "Si -0.005 -2.219 -2.219", "Si 2.219 0.005 -2.219", "Si 2.219 -2.219 0.005", "C 3.268 1.089 -1.089", "C -1.089 -3.268 -1.089", "C 3.268 -1.089 1.089", "C 1.089 -3.268 1.089", "C -1.089 -1.089 -3.268", "C 1.089 1.089 -3.268", "C 1.089 -1.089 3.268", "C 1.089 3.268 -1.089", "C -3.268 -1.089 -1.089", "C -1.089 1.089 3.268", "C -1.089 3.268 1.089", "C -3.268 1.089 1.089"]}, "lattice_strain": {"method": "r²SCAN in VASP 6.6.1 (our patched build): the doped cell's stress, less the undoped cell's and corrected for the plane waves' cutoff and the forces left on its atoms, over the host's stiffness. This is the strain that would free the cell, to first order, averaged over the dopant's orientations. It includes the free carriers' own effect. The bands below are at the undoped lattice, and the gap's further change is the undoped host's under this strain, in r²SCAN.", "known_error": "Against measured lattices, for 17 dopants in Si, Ge, diamond, GaAs, GaSb and two oxides, the median error in the strain over the dopants' density was 0.25 Å³, or 9%, with every sign right, which passed our check. In those oxides, Nb's in SrTiO₃ was 1% too large, and Sn's in In₂O₃ 37% too small. It has no layered host.", "mean_linear_strain_percent": 0.219, "linear_strain_over_the_dopants'_density_ang3": 2.9, "gap's_further_change_eV": 0.004}, "bands": {"method": "Each method is a self-consistent run in VASP 6.6.1 (our patched build) on the structure above, with a Gaussian smearing of 0.08 eV and no spin–orbit coupling. Our own script unfolds its orbitals by projecting them on the host's Bloch states. A doped cell's band edge is where most of the weight of the host's edge state has gone, so the dopant's own states may lie in the gap beyond it. Where the dopant splits degenerate states, an edge or valley is the mean of those that fold onto one k-point of the cell. Changes are from the same cell with no dopant, and an edge's own shift is against the mean potential at the cores of the host's atoms beyond the dopant's neighbours. A share on an atom is that of the weight within all the atoms' spheres. Carriers count as free where over half of their orbital (or 35%, if that gives a whole number of them) lies on the host's few states nearest the edge, or nearly all on its nearest dozen, and the edge itself holds some. Two filled orbitals that share one such state evenly count as one. The plane waves reach 430 eV, with the PAW files C_GW, Sb_GW and Si_GW. The undoped host's Fermi surface for that many carriers comes from fine k-meshes of its primitive cell, in the same method, at 0 K, and gives the rigid bands' values. The unfolded band's shift and slope at 2 pairs of k-points then give the values with the dopant, and those with the same carriers in a uniform background in its place. Those points lie away from the array's Bragg planes, on HSE06's surface for the nearest of 0.5, 1, 2 or 3 carriers in the cell. An ordered array also slows an orbital just by mixing in the host's states that it folds nearby, as a random alloy wouldn't. So the slope is divided by that which the same mixture of up to 14 of the nearest would have in the rigid bands. The Fermi level and the edges keep the array's repulsion between those states, except among nearly level ones, whose mean is taken. The optical mass is ne²/ε₀ωp², with ωp unscreened, so a measured plasma edge lies lower by about √ε∞. It has no enhancement by phonons. None of these functionals has the carriers' dynamical screening, which narrows a real doped crystal's gap, and only the hybrid has part of their exchange.", "known_error": "The masses missed our check against measured plasma energies: for 10 pairs of host and dopant, HSE06's median error was 32%, and the meta-GGAs' 19 to 34%. In HSE06, Mo in In₂O₃ got no mass, and counts as a miss. P in Ge was within 1%, Sn in In₂O₃ about 10% too light, C in GaAs 45% too heavy, and Nb in SrTiO₃ 65% too light. Two labs' masses for Al in ZnO themselves differ by a factor of 1.8. The rise of the absorption edge, or of the Fermi level over the valence edge, missed our check: for 10 donors in oxides and GaN, HSE06's was always above the measured one, by a median of 0.24 eV, or 82%, and the meta-GGAs' by 0.23 to 0.29 eV. It had the right order in 39 of the 41 pairs of one lab's samples that differ by over 0.05 eV. The gap's narrowing by carriers missed our check: for Si in β-Ga₂O₃ and Zn in GaAs, HSE06 gave only about 12% of that inferred from measurements, and the meta-GGAs about 5%. In our tests on F in ZnO and Al in Si, a cutoff of 620 eV with finer grids moved the meta-GGAs' change of gap, Fermi level and mass by at most 1%. For Al in 54 atoms of Si, a finer k-mesh moved HSE06's by 3%, 1% and under 1%. The array's shape matters. For 147 dopants in two shapes of cell, scaled to one concentration, r²SCAN's change of gap differed by a median of 0.012 eV (28% of it), and for one in ten by over 0.04 eV, or more than its own size. Between two shapes of cell, for 120 donors and acceptors in r²SCAN, the dopant's effect on the Fermi level differed by a median of 0.006 eV (2% of its depth), and for one in ten by over 0.04 eV (9%). Its effect on the mass differed by under 4% of the mass for nine in ten.", "HSE06, a screened hybrid": {"k_mesh": "2×2×2, through Γ", "spin": "It was run without spin.", "outcome": "Each dopant gives 1 free electron to the host's conduction band, or 7.6×10²⁰ cm⁻³.", "undoped_gap_eV": 2.223, "gap_change_eV": -0.042, "conduction_edge": {"shift_eV": -0.074, "weight_kept_percent": 99, "on_the_dopant_percent": 4.6}, "valence_edge": {"shift_eV": -0.031, "weight_kept_percent": 99, "on_the_dopant_percent": 0.6}, "free_electrons": {"with_the_dopant": {"fermi_level_above_the_conduction_edge_eV": 0.431, "fermi_level_above_the_valence_edge_eV": 2.612, "optical_mass_in_electron_masses": 0.333, "unscreened_plasma_energy_eV": 1.77}, "undoped_in_a_uniform_background": {"gap_change_eV": -0.034, "fermi_level_above_the_conduction_edge_eV": 0.436, "optical_mass_in_electron_masses": 0.331, "unscreened_plasma_energy_eV": 1.77}, "undoped_with_rigid_bands": {"fermi_level_above_the_conduction_edge_eV": 0.431, "optical_mass_in_electron_masses": 0.335, "unscreened_plasma_energy_eV": 1.77, "states_at_the_fermi_level_per_eV_cm3": 2.8e+21}}, "band_at_the_fermi_surface": {"slope_over_the_undoped_band's": 1.0, "at_each_pair_of_k_points": [1.0, 1.0], "with_only_the_seven_nearest_put_down_to_the_array": 1.0, "with_the_array's_own_slowing": 1.0, "weight_kept_percent": 99, "on_the_dopant_percent": 4.7, "mostly_in_its_shell": "d", "on_the_replaced_atom_when_undoped_percent": 1.1}}, "r²SCAN, a meta-GGA": {"k_mesh": "6×6×6, through Γ", "spin": "It was run without spin.", "outcome": "Each dopant gives 1 free electron to the host's conduction band, or 7.6×10²⁰ cm⁻³.", "undoped_gap_eV": 1.72, "gap_change_eV": -0.015, "conduction_edge": {"shift_eV": -0.046, "weight_kept_percent": 99, "on_the_dopant_percent": 4.6}, "valence_edge": {"shift_eV": -0.031, "weight_kept_percent": 99, "on_the_dopant_percent": 0.5}, "free_electrons": {"with_the_dopant": {"fermi_level_above_the_conduction_edge_eV": 0.417, "fermi_level_above_the_valence_edge_eV": 2.123, "optical_mass_in_electron_masses": 0.344, "unscreened_plasma_energy_eV": 1.74}, "undoped_in_a_uniform_background": {"gap_change_eV": -0.006, "fermi_level_above_the_conduction_edge_eV": 0.422, "optical_mass_in_electron_masses": 0.342, "unscreened_plasma_energy_eV": 1.75}, "undoped_with_rigid_bands": {"fermi_level_above_the_conduction_edge_eV": 0.421, "optical_mass_in_electron_masses": 0.343, "unscreened_plasma_energy_eV": 1.74, "states_at_the_fermi_level_per_eV_cm3": 2.9e+21}, "rigid_bands'_change_with_spin_orbit_coupling": {"fermi_level's_depth_eV": 0.0, "optical_mass_percent": 0}}, "band_at_the_fermi_surface": {"slope_over_the_undoped_band's": 0.99, "at_each_pair_of_k_points": [0.99, 1.0], "with_only_the_seven_nearest_put_down_to_the_array": 0.99, "with_the_array's_own_slowing": 0.99, "weight_kept_percent": 99, "on_the_dopant_percent": 4.7, "mostly_in_its_shell": "d", "on_the_replaced_atom_when_undoped_percent": 1.1}}, "TASK, a meta-GGA made for band gaps": {"k_mesh": "6×6×6, through Γ", "spin": "It was run without spin.", "outcome": "Each dopant gives 1 free electron to the host's conduction band, or 7.6×10²⁰ cm⁻³.", "undoped_gap_eV": 1.99, "gap_change_eV": -0.03, "conduction_edge": {"shift_eV": -0.062, "weight_kept_percent": 99, "on_the_dopant_percent": 4.6}, "valence_edge": {"shift_eV": -0.032, "weight_kept_percent": 99, "on_the_dopant_percent": 0.6}, "free_electrons": {"with_the_dopant": {"fermi_level_above_the_conduction_edge_eV": 0.447, "fermi_level_above_the_valence_edge_eV": 2.406, "optical_mass_in_electron_masses": 0.322, "unscreened_plasma_energy_eV": 1.8}, "undoped_in_a_uniform_background": {"gap_change_eV": -0.023, "fermi_level_above_the_conduction_edge_eV": 0.451, "optical_mass_in_electron_masses": 0.32, "unscreened_plasma_energy_eV": 1.8}, "undoped_with_rigid_bands": {"fermi_level_above_the_conduction_edge_eV": 0.45, "optical_mass_in_electron_masses": 0.321, "unscreened_plasma_energy_eV": 1.8, "states_at_the_fermi_level_per_eV_cm3": 2.7e+21}}, "band_at_the_fermi_surface": {"slope_over_the_undoped_band's": 1.0, "at_each_pair_of_k_points": [0.99, 1.0], "with_only_the_seven_nearest_put_down_to_the_array": 1.0, "with_the_array's_own_slowing": 0.99, "weight_kept_percent": 99, "on_the_dopant_percent": 4.7, "mostly_in_its_shell": "d", "on_the_replaced_atom_when_undoped_percent": 1.1}}, "LAK, a meta-GGA made for gaps and bonding": {"k_mesh": "6×6×6, through Γ", "spin": "It was run without spin.", "outcome": "Each dopant gives 1 free electron to the host's conduction band, or 7.6×10²⁰ cm⁻³.", "undoped_gap_eV": 2.134, "gap_change_eV": -0.038, "conduction_edge": {"shift_eV": -0.068, "weight_kept_percent": 99, "on_the_dopant_percent": 4.7}, "valence_edge": {"shift_eV": -0.03, "weight_kept_percent": 99, "on_the_dopant_percent": 0.6}, "free_electrons": {"with_the_dopant": {"fermi_level_above_the_conduction_edge_eV": 0.407, "fermi_level_above_the_valence_edge_eV": 2.503, "optical_mass_in_electron_masses": 0.352, "unscreened_plasma_energy_eV": 1.72}, "undoped_in_a_uniform_background": {"gap_change_eV": -0.025, "fermi_level_above_the_conduction_edge_eV": 0.411, "optical_mass_in_electron_masses": 0.35, "unscreened_plasma_energy_eV": 1.73}, "undoped_with_rigid_bands": {"fermi_level_above_the_conduction_edge_eV": 0.41, "optical_mass_in_electron_masses": 0.351, "unscreened_plasma_energy_eV": 1.72, "states_at_the_fermi_level_per_eV_cm3": 3e+21}}, "band_at_the_fermi_surface": {"slope_over_the_undoped_band's": 1.0, "at_each_pair_of_k_points": [1.0, 1.0], "with_only_the_seven_nearest_put_down_to_the_array": 1.0, "with_the_array's_own_slowing": 1.0, "weight_kept_percent": 99, "on_the_dopant_percent": 4.9, "mostly_in_its_shell": "d", "on_the_replaced_atom_when_undoped_percent": 1.2}}, "agreement": "The methods agree on the number of free carriers. At the undoped lattice the gap narrows in HSE06, r²SCAN, TASK and LAK. Against the rigid bands', the optical mass changes by no more than 8% in HSE06, r²SCAN, TASK and LAK."}, "run_times": ["PBEsol relaxation of a doped cell in VASP, 6 runs (64 atoms): 116 to 277 s each on 8 vCPUs (AMD EPYC, Intel Xeon).", "r²SCAN relaxation of a doped cell in VASP, 2 runs (64 to 128 atoms): 642 to 1,861 s each on 16 vCPUs (AMD EPYC).", "r²SCAN relaxation of a doped cell in VASP (64 atoms): 916 s on 32 vCPUs (AMD EPYC).", "r²SCAN bands of the doped cell in VASP (128 atoms): 1,687 s on 32 vCPUs (AMD EPYC).", "r²SCAN stress of the doped cell in VASP (128 atoms): 2,437 s on 32 vCPUs (AMD EPYC).", "r²SCAN stress of the undoped cell in VASP (128 atoms): 2,043 s on 32 vCPUs (AMD EPYC).", "r²SCAN bands of the undoped cell in VASP (128 atoms): 994 s on 32 vCPUs (Intel Xeon).", "r²SCAN bands of the undoped cell with carriers in a uniform background in VASP (128 atoms): 1,237 s on 32 vCPUs (AMD EPYC).", "TASK bands of the doped cell in VASP (128 atoms): 1,234 s on 32 vCPUs (Intel Xeon).", "TASK bands of the undoped cell in VASP (128 atoms): 1,494 s on 32 vCPUs (AMD EPYC).", "TASK bands of the undoped cell with carriers in a uniform background in VASP (128 atoms): 1,026 s on 32 vCPUs (AMD EPYC).", "LAK bands of the doped cell in VASP (128 atoms): 1,223 s on 32 vCPUs (AMD EPYC).", "LAK bands of the undoped cell in VASP (128 atoms): 1,757 s on 32 vCPUs (AMD EPYC).", "LAK bands of the undoped cell with carriers in a uniform background in VASP (128 atoms): 1,319 s on 32 vCPUs (AMD EPYC).", "HSE06 bands of the doped cell in VASP (128 atoms): 11,347 s on 32 vCPUs (Intel Xeon).", "HSE06 bands of the undoped cell in VASP (128 atoms): 10,121 s on 32 vCPUs (AMD EPYC).", "HSE06 bands of the undoped cell with carriers in a uniform background in VASP (128 atoms): 8,777 s on 32 vCPUs (AMD EPYC)."]}